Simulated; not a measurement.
{"formula": "Fe6Pd12Zn", "space_group": "R-3", "property": "magnetocrystalline anisotropy and orbital moments", "method": {"name": "r²SCAN with spin–orbit coupling, in the projected form, by second variation, summed by tetrahedra, without the spins' canting", "program": "dft", "known_error": "On 20 ferromagnetic metals in our tests, given their measured structures and orders, it had the measured easy direction for 16 and the anisotropy constant within a factor of two for 10, but another order can reverse its sign. r²SCAN has no unique form for spins that can tilt. On 60 random magnets with small cells, in the DFT code but with smearing, older PAW data and coarser k-meshes, the spin–orbit part in its multicollinear form, which we trust less, differed from the projected form's by a median of 21%, and had the other sign for 6."}, "notes": ["The anisotropy is for 0 K, and includes the dipolar energy. We haven't tested the orbital moments against measurements.", "An element's sites are numbered as they come in the structure.", "The remaining notes are on the crystal's structure and ground state.", "r²SCAN puts the magnetic metals Cr, Fe and Co too low in energy beside many of their compounds, so one that has been made can seem unstable, most of all where that element is among its competing phases.", "r²SCAN can give a metal moments that are too large, or that the real one lacks, and can choose the wrong order."], "structure": {"cell": {"a": 11.836, "c": 6.658}, "sites": [["Fe", "18f", 0.0289, 0.2758, 0.3374], ["Pd", "18f", 0.0087, 0.1396, 0.6644], ["Pd", "18f", 0.0657, 0.5598, 0.6711], ["Zn", "3a", 0, 0, 0]], "relaxed_in": "r²SCAN", "starting_structure": "a calculated one from the Alexandria database"}, "values": {"anisotropy_constant_MJ_per_m3": -0.31, "anisotropy_energy_meV_per_magnetic_atom": -0.087, "easy_plane_at_right_angles_to": "c", "direction_is_clear_of_the_k_point_error": true, "field_that_turns_it_out_of_the_plane_T": 0.78, "spin_magnetisation_T": 1.0, "orbital_moments_μB": {"spins along c": {"Fe": 0.052, "Pd1": 0.03, "Pd2": 0.031}, "spins along a": {"Fe": 0.062, "Pd1": 0.029, "Pd2": 0.033}}}, "ground_state": {"method": "r²SCAN", "program": "dft", "energy_above_hull_meV_per_atom": 42, "magnetic_order": "ferromagnetic"}, "notes_on_the_results": {"notes": ["Spin–orbit coupling is added to the collinear state by second variation. In r²SCAN the spin moments within atomic spheres are Fe 3.38, Pd1 0.30, Pd2 0.31 μB. The magnetic atoms are taken to be those of Fe.", "The spins lie in the plane at right angles to c. Along c they cost 0.087 meV per magnetic atom more, so K = −0.309 MJ/m³, to within about 0.027 from the k-points and how they are summed.", "In meV per magnetic atom, the energy along a less that along c is made of −0.103 from spin–orbit coupling in second variation with smearing, −0.004 from removing the smearing and +0.021 from the dipolar fields between the atoms (without a sample's shape). Half the change in each element's spin–orbit energy is Fe −0.082, Pd −0.013, Zn −0.002. That splits what two elements cause together equally between them, and would add up to the first part if second order were exact.", "Orbital moments are means over a site's atoms, projected on orthogonalised (Löwdin) atomic orbitals, in second variation, and positive where parallel to the atom's spin.", "As a magnet it has no easy axis, and so no magnetic hardness.", "The dipolar part is summed over the spin density of the run without spin–orbit coupling. It leaves out each atom's field on itself, taking an atom to be all the points that lie nearest to it. With touching spheres as the atoms, it would be +0.020 meV per magnetic atom, in place of +0.021.", "In its projected form, r²SCAN sees the spin density only along the direction that is being tested, so a tilt of the spins away from that direction has no exchange field. Symmetry lets the spins cant when they lie along some of these directions. The projected form leaves out the energy of that canting, which can exceed the whole anisotropy, and reverse its sign.", "The finest k-mesh has 1,400 points. The directions' energies are summed on it by tetrahedra, which have no smearing but converge more slowly with the k-mesh. The density, the spin and orbital moments and the elements' shares have a Gaussian smearing of 0.1 eV. The PAW data and the cutoff, of 561 eV, are the defaults of the DFT code."]}, "run_times": {"this_property": ["r²SCAN single point (19 atoms, 175 k-points, spin-polarised): 48 s on 8 vCPUs (Intel Xeon).", "NumPy and SciPy, dipolar sum over the spin density: 9 s on 8 vCPUs (Intel Xeon).", "r²SCAN single point with force-theorem magnetic anisotropy, continued from the converged state (19 atoms, 175 k-points, 1,400-point k-mesh for the non-self-consistent bands, spin-polarised): 8.9 min on 8 vCPUs (Intel Xeon).", "Together these used 79 vCPU-minutes."]}}